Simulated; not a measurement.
{"material": "amorphous Si₀.₇Nb₀.₃O₂.₁₅ on monolayer MoS₂", "family": "amorphous insulators on monolayer channels", "design": {"channel": "MoS2", "host": "Si", "guest": "Nb", "share": 0.3, "nitrogen": 0}, "what": "one periodic stack of amorphous Si₀.₇Nb₀.₃O₂.₁₅ and monolayer MoS₂, with two interfaces", "formula": "Mo12Nb12H8O90S24Si28", "method": "A stack is periodic, with one perfect trigonal prismatic sheet of 12 formula units between the two faces of a film of the insulator. The film was melted and quenched alone by the learned potential PET-MAD, with every mass set to 25 u, and four hydrogens on each face, which extra anions balance (two H₂O in an oxide). Restraints kept it within 21 Å, the anions apart, and each hydrogen on an anion near its face. That potential, with D3's dispersion, laid the sheet on the film and set the stack's height. Then r²SCAN+rVV10 relaxed its atoms for up to about eight steps at Γ, and r²SCAN at one other k-point lined up the sheet and the film's middle by the potentials at their atoms. The insulator's edges are medians over 6 cells of the glass alone, which PET-MAD quenched and r²SCAN relaxed. They are from PBE0 with 1/ε∞ of exact exchange, in one snapshot of PET-MAD's zero-point and 300 K vibrations. The sheet is cut from the 2H crystal, as r²SCAN+rVV10 relaxes that. Its edges are the free sheet's in HSE06, each moved as spin–orbit coupling moves r²SCAN's. The code is our DFT code, but for the crystal, the spin–orbit shifts and the glass's ε∞, which are VASP's.", "check_against_measurements": {"summary": "This method failed its check, against 20 barriers for holes by photoemission on MoS₂ and WS₂ of one or more layers. A change of insulator was 1.31 eV off (root mean square), where 0.5 was allowed and predicting no change gives 1.28. The values were 1.0 eV off, and the worst, one each of TiO₂ and ZnO, 2.5 eV. Three changes of channel on silica were 0.95 eV off, against 0.57. Six conduction edges by internal photoemission were from 0.4 eV too low to 1.4 eV too high. These figures are from before hydrogen was tethered to the anions in the melt. The channel's gap, which the barrier for electrons subtracts, is unchecked, as are the density, the permittivity and the bonds.", "properties": {}}, "caveats": ["The barriers rest on the dipoles of the film's faces, which the potential and the assumed amount of hydrogen set, and the standard errors leave that out. The potential feels no long-range field, and nothing keeps a film unpolarised. So a stack's barriers are for the film's middle, between faces whose own can differ by 2 eV. An insulator that is grown on a sheet may meet it quite differently, and its screening of the sheet's gap isn't included.", "A stack has a gap if r²SCAN gives it over 0.3 eV at its one k-point. The others are averaged in, and the mean is unsound if they are the majority.", "By our own rule, a cell is partly crystallised if its cations' strongest Bragg peak is over half a perfect crystal's. Glassy ones have 0.15 to 0.4 of it, and some lie between.", "The hybrid's gaps of these glasses can miss those of real films by about 2 eV either way. Silica's is 9.9 eV against a measured 8.9 (Afanas'ev and Stesmans, 2000).", "The quick quench leaves defects in some films, such as molecules of water, or silicon with under four anions."], "against_photoemission": "This very pair wasn't compared. In the check's SiO₂ on monolayer MoS₂, the insulator's conduction edge over the channel's valence edge is 1.41 eV above one group's measured value. In the check's SiO₂ on multilayer MoS₂, the insulator's conduction edge over the channel's valence edge is 0.97 eV above one group's measured value. This design may miss by another amount.", "this_stack": {"electron_barrier_ev": 1.191, "hole_barrier_ev": 4.285, "r2scan_gap_at_one_k_point_ev": 1.52}, "mean_of_all_stacks": {"electron_barrier_ev": 1.332, "hole_barrier_ev": 4.138, "percent_with_a_gap": 87.5}, "partly_crystallised": false, "strongest_bragg_peak_of_the_cations": 0.276, "closest_pair_across_without_hydrogen": {"atoms": "S–O", "angstrom": 3.07}, "hydrogens_on_no_anion": 0, "oxygens_with_two_or_more_hydrogens": 1, "silicons_with_under_four_anions": 0, "quench_ps": 14.4, "structure_from_learned_potential": {"lattice_angstrom": [[11.0, 0.0, 0.0], [-5.5, 9.526, 0.0], [0.0, 0.0, 27.616]], "sites_fractional": [["Mo", 0.1877, 0.6815, 0.0472], ["S", 0.8541, 0.3484, 0.9911], ["S", 0.8553, 0.3488, 0.1034], ["Mo", 0.3538, 0.0144, 0.0478], ["S", 0.0213, 0.6823, 0.9912], ["S", 0.0216, 0.6823, 0.1037], ["Mo", 0.1876, 0.1813, 0.0476], ["S", 0.8559, 0.8497, 0.9911], ["S", 0.8547, 0.849, 0.1036], ["Mo", 0.354, 0.5147, 0.0472], ["S", 0.0215, 0.1817, 0.9912], ["S", 0.0213, 0.1825, 0.1037], ["Mo", 0.521, 0.8485, 0.0469], ["S", 0.1876, 0.5152, 0.9909], ["S", 0.1876, 0.5156, 0.1035], ["Mo", 0.5205, 0.3474, 0.0474], ["S", 0.1881, 0.0153, 0.9914], ["S", 0.1877, 0.0153, 0.104], ["Mo", 0.6886, 0.6824, 0.047], ["S", 0.3541, 0.3472, 0.9911], ["S", 0.3543, 0.3485, 0.1037], ["Mo", 0.8551, 0.0157, 0.0475], ["S", 0.5214, 0.6814, 0.9907], ["S", 0.5224, 0.6833, 0.1027], ["Mo", 0.6874, 0.1814, 0.0475], ["S", 0.3537, 0.8489, 0.9911], ["S", 0.3544, 0.8478, 0.1036], ["Mo", 0.8547, 0.5154, 0.0474], ["S", 0.5198, 0.1799, 0.9916], ["S", 0.5208, 0.1815, 0.104], ["Mo", 0.0219, 0.8491, 0.0476], ["S", 0.6877, 0.5148, 0.9912], ["S", 0.6874, 0.5158, 0.1035], ["Mo", 0.0215, 0.3486, 0.0472], ["S", 0.6886, 0.0157, 0.991], ["S", 0.6875, 0.0149, 0.1036], ["O", 0.1455, 0.6803, 0.6523], ["O", 0.303, 0.9434, 0.6266], ["O", 0.3895, 0.5494, 0.1929], ["O", 0.1882, 0.2758, 0.7556], ["O", 0.5443, 0.3687, 0.6731], ["Nb", 0.301, 0.9076, 0.5532], ["Si", 0.8117, 0.8235, 0.3237], ["O", 0.4034, 0.7777, 0.6732], ["Si", 0.5724, 0.5221, 0.6899], ["Si", 0.4932, 0.5067, 0.8017], ["Nb", 0.6526, 0.4214, 0.4155], ["O", 0.6249, 0.5309, 0.2313], ["O", 0.7298, 0.0876, 0.6269], ["O", 0.9828, 0.719, 0.7112], ["O", 0.7286, 0.8788, 0.4564], ["O", 0.2488, 0.3429, 0.5943], ["O", 0.7655, 0.898, 0.6785], ["O", 0.4351, 0.7526, 0.886], ["Si", 0.0298, 0.9262, 0.5792], ["Si", 0.6477, 0.9805, 0.3244], ["O", 0.9538, 0.8282, 0.3012], ["Si", 0.6822, 0.4259, 0.2475], ["O", 0.9761, 0.3078, 0.7008], ["O", 0.0543, 0.4184, 0.6125], ["Si", 0.0375, 0.3686, 0.2689], ["O", 0.0972, 0.2713, 0.2897], ["Si", 0.4566, 0.7573, 0.8277], ["O", 0.7319, 0.6204, 0.6721], ["O", 0.1979, 0.8004, 0.2931], ["O", 0.2723, 0.4159, 0.3611], ["O", 0.66, 0.1265, 0.3046], ["O", 0.4741, 0.9052, 0.4522], ["O", 0.7832, 0.4027, 0.374], ["O", 0.0645, 0.5615, 0.7435], ["O", 0.1209, 0.8316, 0.7888], ["O", 0.5122, 0.4934, 0.7445], ["O", 0.3041, 0.9318, 0.7112], ["O", 0.5669, 0.3371, 0.9006], ["O", 0.3534, 0.1495, 0.7526], ["O", 0.6443, 0.5762, 0.8308], ["O", 0.1635, 0.5024, 0.2422], ["Si", 0.2843, 0.0867, 0.3712], ["Nb", 0.8735, 0.8016, 0.6929], ["O", 0.9974, 0.2088, 0.5563], ["O", 0.0101, 0.1305, 0.6599], ["Si", 0.0773, 0.8034, 0.3273], ["O", 0.6725, 0.4876, 0.5771], ["Si", 0.3322, 0.5968, 0.2384], ["O", 0.0157, 0.1803, 0.378], ["O", 0.7736, 0.1363, 0.8402], ["O", 0.7762, 0.079, 0.7466], ["O", 0.7396, 0.0414, 0.5339], ["Si", 0.7924, 0.685, 0.804], ["O", 0.4786, 0.8676, 0.3174], ["O", 0.4451, 0.6584, 0.5045], ["Si", 0.0182, 0.6706, 0.7617], ["Nb", 0.3877, 0.1262, 0.6757], ["O", 0.8723, 0.8853, 0.3781], ["O", 0.4191, 0.0199, 0.2605], ["Si", 0.1523, 0.2605, 0.3431], ["O", 0.7341, 0.5822, 0.4423], ["O", 0.2635, 0.7367, 0.5283], ["O", 0.3486, 0.0386, 0.5046], ["O", 0.7558, 0.73, 0.7537], ["Si", 0.6585, 0.0822, 0.5741], ["O", 0.496, 0.592, 0.6609], ["O", 0.9953, 0.6491, 0.3517], ["Si", 0.3134, 0.6224, 0.5389], ["Nb", 0.1604, 0.2931, 0.6897], ["O", 0.9509, 0.1087, 0.4711], ["O", 0.1551, 0.0816, 0.817], ["O", 0.3875, 0.3449, 0.8193], ["Si", 0.3605, 0.8583, 0.2772], ["O", 0.9127, 0.2828, 0.2293], ["O", 0.3351, 0.2624, 0.5168], ["Si", 0.2747, 0.2149, 0.7861], ["O", 0.2966, 0.1397, 0.4268], ["O", 0.9071, 0.8353, 0.8297], ["O", 0.5581, 0.1561, 0.6705], ["O", 0.4249, 0.2199, 0.602], ["Si", 0.8924, 0.4928, 0.3313], ["O", 0.436, 0.1176, 0.3499], ["Si", 0.3831, 0.1837, 0.4775], ["Nb", 0.5342, 0.7889, 0.453], ["O", 0.7528, 0.9271, 0.3014], ["Nb", 0.8618, 0.0265, 0.4116], ["Si", 0.6819, 0.0402, 0.7951], ["O", 0.9769, 0.4156, 0.3138], ["O", 0.6718, 0.6701, 0.3248], ["O", 0.1644, 0.0819, 0.5834], ["O", 0.6795, 0.2381, 0.57], ["O", 0.4951, 0.9655, 0.5686], ["O", 0.7259, 0.3738, 0.1995], ["O", 0.1827, 0.4685, 0.5274], ["O", 0.4806, 0.6816, 0.3928], ["Si", 0.117, 0.36, 0.5723], ["O", 0.3542, 0.6337, 0.595], ["Si", 0.2837, 0.8233, 0.6675], ["O", 0.2771, 0.2269, 0.6742], ["Si", 0.299, 0.2328, 0.5747], ["O", 0.3604, 0.0291, 0.8498], ["O", 0.8385, 0.438, 0.6533], ["O", 0.5469, 0.281, 0.4637], ["Nb", 0.3581, 0.9721, 0.7916], ["Nb", 0.0163, 0.4864, 0.6736], ["O", 0.9676, 0.8624, 0.6317], ["O", 0.4246, 0.6029, 0.812], ["O", 0.2385, 0.4972, 0.6806], ["O", 0.4106, 0.5803, 0.286], ["Nb", 0.6564, 0.3595, 0.6153], ["O", 0.701, 0.0156, 0.3809], ["O", 0.615, 0.8776, 0.812], ["Si", 0.8974, 0.0686, 0.5267], ["O", 0.5183, 0.4245, 0.373], ["O", 0.8803, 0.6009, 0.7967], ["O", 0.0006, 0.9553, 0.7404], ["O", 0.1018, 0.8431, 0.5547], ["O", 0.9142, 0.9391, 0.5463], ["Nb", 0.4669, 0.5541, 0.3478], ["O", 0.5594, 0.2941, 0.2776], ["O", 0.349, 0.7945, 0.8], ["O", 0.2292, 0.1689, 0.3374], ["O", 0.1653, 0.9222, 0.3678], ["Si", 0.3741, 0.6263, 0.6523], ["Si", 0.5201, 0.1432, 0.2984], ["O", 0.8131, 0.5076, 0.2843], ["Nb", 0.8279, 0.0853, 0.6812], ["Si", 0.0403, 0.9313, 0.7943], ["O", 0.3639, 0.758, 0.2351], ["O", 0.5533, 0.0653, 0.7798], ["H", 0.9372, 0.2439, 0.2022], ["H", 0.7879, 0.336, 0.2054], ["H", 0.4688, 0.5361, 0.1996], ["H", 0.6379, 0.5958, 0.2573], ["H", 0.4347, 0.8314, 0.901], ["H", 0.8224, 0.236, 0.8351], ["H", 0.4893, 0.264, 0.8827], ["H", 0.5976, 0.4212, 0.8817]]}, "structure_after_r2scan": {"lattice_angstrom": [[11.0, 0.0, 0.0], [-5.5, 9.526, 0.0], [0.0, 0.0, 27.616]], "sites_fractional": [["Mo", 0.2156, 0.6805, 0.0378], ["S", 0.8819, 0.3471, 0.981], ["S", 0.8832, 0.3478, 0.0942], ["Mo", 0.3827, 0.0151, 0.0386], ["S", 0.0494, 0.6811, 0.9812], ["S", 0.0491, 0.6807, 0.0943], ["Mo", 0.2164, 0.1813, 0.0378], ["S", 0.8837, 0.848, 0.9809], ["S", 0.883, 0.8478, 0.0942], ["Mo", 0.3832, 0.5147, 0.0377], ["S", 0.0499, 0.1811, 0.9811], ["S", 0.0493, 0.1815, 0.0942], ["Mo", 0.5503, 0.8477, 0.038], ["S", 0.2165, 0.5146, 0.981], ["S", 0.2155, 0.5138, 0.094], ["Mo", 0.5499, 0.3476, 0.0377], ["S", 0.2168, 0.0148, 0.9814], ["S", 0.2154, 0.0147, 0.0947], ["Mo", 0.7169, 0.6813, 0.0375], ["S", 0.3833, 0.3478, 0.9811], ["S", 0.3835, 0.3483, 0.0943], ["Mo", 0.8831, 0.0143, 0.0376], ["S", 0.5504, 0.6812, 0.9812], ["S", 0.5509, 0.6812, 0.0941], ["Mo", 0.7159, 0.1807, 0.0379], ["S", 0.3829, 0.8494, 0.9823], ["S", 0.3828, 0.8469, 0.0946], ["Mo", 0.8827, 0.5142, 0.0376], ["S", 0.5484, 0.1795, 0.9818], ["S", 0.5501, 0.1816, 0.0948], ["Mo", 0.0498, 0.8479, 0.0378], ["S", 0.7163, 0.5143, 0.981], ["S", 0.7165, 0.515, 0.0941], ["Mo", 0.0494, 0.3479, 0.0374], ["S", 0.716, 0.0143, 0.9812], ["S", 0.7169, 0.0145, 0.0944], ["O", 0.1364, 0.6858, 0.6545], ["O", 0.2944, 0.9503, 0.6296], ["O", 0.3856, 0.5568, 0.1909], ["O", 0.182, 0.2801, 0.762], ["O", 0.533, 0.3753, 0.6732], ["Nb", 0.2977, 0.9136, 0.5565], ["Si", 0.8025, 0.8215, 0.3267], ["O", 0.3936, 0.7857, 0.6771], ["Si", 0.5689, 0.5265, 0.6954], ["Si", 0.489, 0.5063, 0.8057], ["Nb", 0.639, 0.4178, 0.4134], ["O", 0.616, 0.5272, 0.2319], ["O", 0.724, 0.0949, 0.6326], ["O", 0.9736, 0.7191, 0.7149], ["O", 0.7179, 0.8803, 0.46], ["O", 0.2468, 0.3489, 0.5955], ["O", 0.7581, 0.9028, 0.6839], ["O", 0.4229, 0.7347, 0.8847], ["Si", 0.0236, 0.9309, 0.583], ["Si", 0.6373, 0.9774, 0.3266], ["O", 0.9454, 0.828, 0.3042], ["Si", 0.6746, 0.4231, 0.2475], ["O", 0.9676, 0.314, 0.7054], ["O", 0.0491, 0.4191, 0.6174], ["Si", 0.0294, 0.3653, 0.2696], ["O", 0.0845, 0.265, 0.2913], ["Si", 0.4489, 0.7555, 0.8272], ["O", 0.7256, 0.6248, 0.6748], ["O", 0.1879, 0.7967, 0.295], ["O", 0.2614, 0.4125, 0.3618], ["O", 0.6502, 0.1231, 0.3066], ["O", 0.4603, 0.8933, 0.4553], ["O", 0.7727, 0.3981, 0.3742], ["O", 0.0595, 0.5665, 0.7469], ["O", 0.1134, 0.8336, 0.7927], ["O", 0.5176, 0.4809, 0.7504], ["O", 0.2893, 0.9372, 0.7139], ["O", 0.6226, 0.3154, 0.8809], ["O", 0.3449, 0.1546, 0.756], ["O", 0.6372, 0.5812, 0.8362], ["O", 0.1577, 0.4965, 0.2427], ["Si", 0.2746, 0.0834, 0.3728], ["Nb", 0.867, 0.8058, 0.6972], ["O", 0.9925, 0.213, 0.559], ["O", 0.0028, 0.1344, 0.6669], ["Si", 0.0679, 0.8004, 0.3293], ["O", 0.6678, 0.4958, 0.5793], ["Si", 0.3257, 0.5946, 0.2378], ["O", 0.005, 0.1772, 0.3803], ["O", 0.7462, 0.136, 0.8469], ["O", 0.7812, 0.0864, 0.7541], ["O", 0.7328, 0.046, 0.5394], ["Si", 0.7843, 0.6867, 0.8084], ["O", 0.4684, 0.8636, 0.3195], ["O", 0.4405, 0.6569, 0.5092], ["Si", 0.0102, 0.6728, 0.7657], ["Nb", 0.3774, 0.1336, 0.6784], ["O", 0.8598, 0.8817, 0.3816], ["O", 0.4089, 0.0159, 0.2625], ["Si", 0.1408, 0.2563, 0.3446], ["O", 0.7161, 0.5824, 0.4375], ["O", 0.2625, 0.741, 0.5348], ["O", 0.349, 0.0405, 0.5061], ["O", 0.748, 0.7295, 0.7573], ["Si", 0.6537, 0.0891, 0.5798], ["O", 0.4911, 0.6052, 0.6735], ["O", 0.9843, 0.6456, 0.3533], ["Si", 0.312, 0.6259, 0.5446], ["Nb", 0.151, 0.3001, 0.6971], ["O", 0.9379, 0.1097, 0.4739], ["O", 0.1486, 0.0828, 0.8215], ["O", 0.3813, 0.347, 0.8253], ["Si", 0.3504, 0.8543, 0.2789], ["O", 0.9029, 0.2799, 0.2308], ["O", 0.3228, 0.2576, 0.5182], ["Si", 0.2692, 0.2178, 0.7918], ["O", 0.2862, 0.1355, 0.4286], ["O", 0.899, 0.8375, 0.8336], ["O", 0.5464, 0.1608, 0.6756], ["O", 0.4167, 0.2223, 0.604], ["Si", 0.8835, 0.4896, 0.3317], ["O", 0.427, 0.1166, 0.3513], ["Si", 0.3751, 0.1827, 0.4788], ["Nb", 0.5241, 0.7802, 0.4554], ["O", 0.7441, 0.9256, 0.3045], ["Nb", 0.8502, 0.025, 0.4142], ["Si", 0.6729, 0.044, 0.7993], ["O", 0.9716, 0.4157, 0.3147], ["O", 0.6632, 0.6679, 0.3273], ["O", 0.1555, 0.0877, 0.5888], ["O", 0.6742, 0.2446, 0.574], ["O", 0.4896, 0.9724, 0.575], ["O", 0.7175, 0.373, 0.1991], ["O", 0.1764, 0.4756, 0.5324], ["O", 0.4703, 0.674, 0.3949], ["Si", 0.1117, 0.3632, 0.5762], ["O", 0.3561, 0.6358, 0.6006], ["Si", 0.2731, 0.8297, 0.6705], ["O", 0.2703, 0.2404, 0.6782], ["Si", 0.2913, 0.2352, 0.5766], ["O", 0.3631, 0.0405, 0.8503], ["O", 0.8316, 0.4435, 0.6563], ["O", 0.5376, 0.2841, 0.4641], ["Nb", 0.3526, 0.9754, 0.7928], ["Nb", 0.0088, 0.4923, 0.6772], ["O", 0.9615, 0.8662, 0.6354], ["O", 0.42, 0.6048, 0.8073], ["O", 0.2303, 0.5039, 0.6852], ["O", 0.4042, 0.5756, 0.2854], ["Nb", 0.6506, 0.3686, 0.6179], ["O", 0.6882, 0.0119, 0.3835], ["O", 0.6077, 0.8794, 0.8135], ["Si", 0.8894, 0.0719, 0.5301], ["O", 0.504, 0.4146, 0.3701], ["O", 0.8721, 0.603, 0.8006], ["O", 0.9934, 0.9563, 0.7449], ["O", 0.0996, 0.8525, 0.5575], ["O", 0.9083, 0.9432, 0.5497], ["Nb", 0.456, 0.5499, 0.3478], ["O", 0.5524, 0.2907, 0.2779], ["O", 0.3423, 0.7976, 0.8011], ["O", 0.216, 0.163, 0.3394], ["O", 0.1576, 0.9182, 0.37], ["Si", 0.369, 0.634, 0.6586], ["Si", 0.5108, 0.1405, 0.2995], ["O", 0.8051, 0.5046, 0.2847], ["Nb", 0.8207, 0.0901, 0.6875], ["Si", 0.0337, 0.9329, 0.7989], ["O", 0.3539, 0.7546, 0.2369], ["O", 0.5456, 0.0636, 0.7779], ["H", 0.9252, 0.2401, 0.2034], ["H", 0.7799, 0.3352, 0.2035], ["H", 0.4627, 0.539, 0.1958], ["H", 0.6286, 0.5939, 0.257], ["H", 0.4239, 0.8077, 0.9043], ["H", 0.7522, 0.2261, 0.8517], ["H", 0.5281, 0.2368, 0.8767], ["H", 0.6124, 0.396, 0.8747]]}, "definitions": "The barrier for holes is the channel's valence edge less the insulator's, and that for electrons is the insulator's conduction edge less the channel's. By our own rule, the glass's valence edge passes over one filled level for every 20 anions, which in oxides usually puts it 0.2 to 0.7 eV under the highest, and with nitrogen can put it further. Its conduction edge passes over up to as many empty levels that are spread over fewer than ten atoms.", "run_times": ["r²SCAN and HSE06 on the channel in our DFT code, 2 runs (3 to 12 atoms): 8 to 30 s each on 16 vCPUs (AMD EPYC, Intel Xeon).", "melt, quench and vibrations of the glass with PET-MAD, 6 runs (107 atoms): 1,964 to 2,079 s each on 4 vCPUs (AMD EPYC).", "r²SCAN relaxation of the glass in our DFT code, 6 runs (107 atoms): 195 to 845 s each on 16 vCPUs (AMD EPYC).", "levels of the glass in our DFT code, once with HSE06 and twice with dielectric-dependent PBE0, 6 runs (107 atoms): 280 to 565 s each on 16 vCPUs (AMD EPYC, Intel Xeon).", "melt and quench of the film with PET-MAD, 16 runs (138 atoms): 1,981 to 4,602 s each on 4 vCPUs (AMD EPYC).", "relaxation of the sheet on the film with PET-MAD and D3, 16 runs (174 atoms): 492 to 724 s each on 4 vCPUs (AMD EPYC).", "r²SCAN+rVV10 relaxation of the stack in our DFT code, 16 runs (174 atoms): 58 to 160 s each on 16 vCPUs (AMD EPYC)."]}